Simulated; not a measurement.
{"formula": "Pd5SbP", "space_group": "P4/mmm", "property": "band gap", "method": {"name": "HSE06, without phonons or spin–orbit coupling", "program": "dft", "known_error": "In our tests HSE06 closed several narrow gaps, of up to 0.3 eV, and an optical one of 0.75 eV. A zero can also be false where the real crystal has a lower symmetry."}, "structure": {"cell": {"a": 3.957, "c": 7.058}, "sites": [["Pd", "1a", 0, 0, 0], ["Pd", "4i", 0, 0.5, 0.3016], ["Sb", "1c", 0.5, 0.5, 0], ["P", "1b", 0, 0, 0.5]], "relaxed_in": "r²SCAN", "starting_structure": "a calculated one, made by putting other elements into a structure from the Materials Project or the Crystallography Open Database and relaxing it with the learned potential PET-OMat"}, "values": {"band_gap_eV": 0.0, "band_gap_with_spin_orbit_eV": null}, "ground_state": {"method": "r²SCAN", "program": "dft", "energy_above_hull_meV_per_atom": 8, "band_gap_eV": 0.0, "band_gap_with_spin_orbit_eV": 0.0, "magnetic_order": "none"}, "notes_on_the_results": {"notes": ["HSE06 with spin–orbit coupling wasn't run, since so plain a metal would have no gap with it either."]}, "run_times": {"this_property": ["HSE06 single point with band energies (7 atoms, 128 k-points, bands at 4 k-points): 15 s on 16 vCPUs (AMD EPYC)."]}}